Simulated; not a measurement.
{"formula": "Ba3Cu2Ga2", "space_group": "C2/m", "property": "plasma frequency and Fermi velocity", "method": {"name": "r²SCAN", "program": "The DFT code and BoltzTraP2 26.3.1", "known_error": "In our tests on 28 metals, its plasma frequencies missed the measured ones by 13% in the median and were mostly too high, most of all in the magnets Fe and FeSn, at 1.7 and 2.6 times the measured."}, "notes": ["BoltzTraP2 interpolated the bands from 1897 irreducible k-points. The sums over the Fermi surface are at 300 K, without spin–orbit coupling. The plasma frequency is Drude's, unscreened. All electrons are taken to have one mean free path λ, which isn't calculated. Correlations that make electrons heavier are left out."], "structure": {"cell": {"a": 11.614, "b": 4.97, "c": 8.018, "beta": 112.02}, "sites": [["Ba", "2a", 0, 0, 0], ["Ba", "4i", 0.1984, 0, 0.6527], ["Cu", "4i", 0.3036, 0, 0.0774], ["Ga", "4i", 0.4992, 0, 0.654]], "relaxed_in": "r²SCAN", "starting_structure": "a calculated one from the Alexandria database"}, "values": {"plasma_frequency_eV": 2.1, "rms_fermi_velocity_1e5_m_per_s": 2.77, "resistivity_times_mean_free_path_1e-16_ohm_m2": 35.7, "lowest_plasma_frequency_eV": 1.75, "highest_plasma_frequency_eV": 2.54, "resistivity_times_mean_free_path_along_best_axis_1e-16_ohm_m2": 26.7, "resistivity_times_mean_free_path_along_worst_axis_1e-16_ohm_m2": 46.4}, "ground_state": {"method": "r²SCAN", "program": "dft", "energy_above_hull_meV_per_atom": 88, "magnetic_order": "none"}, "notes_on_the_results": {"notes": ["The plasma frequency is 2.54 eV at 9° from the normal to the ab plane, 1.93 along b and 1.75 at 9° from a, with a root mean square of 2.10. On their own k-mesh, these sums have 0.67 states per eV and atom at the Fermi level.", "The resistivity times λ is 26.7 × 10⁻¹⁶ Ω m² at 8° from the normal to the ab plane, 39.9 along b and 46.4 at 8° from a, with a harmonic mean of 35.7."]}, "run_times": {"this_property": ["r²SCAN single point with band energies, 7 runs (7 atoms, 240 k-points): from 9 s (bands at 113 k-points) to 36 s (bands at 1,897 k-points) on 16 vCPUs, summing to 2.1 min.", "BoltzTraP2, band interpolation and Boltzmann transport, 4 runs (7 atoms, 5 bands): from 3 s (113 irreducible k-points) to 16 s (1,897 irreducible k-points) on 4 vCPUs (AMD EPYC), summing to 25 s.", "Together these used 36 vCPU-minutes."]}}